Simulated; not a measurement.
{"formula": "K2GeP2", "space_group": "Ibam", "property": "spin–orbit splittings at the band edges", "method": {"name": "r²SCAN with spin–orbit coupling", "program": "dft", "known_error": "In our tests on 11 semiconductors with no atom heavier than tellurium, r²SCAN's split-off energies were typically 5% under the measured ones (in Carrier and Wei, arXiv:cond-mat/0403409), while its gaps are usually too narrow, and its spin splittings have had only one test against measurement (Sakano et al., arXiv:1205.3005)."}, "notes": ["The bands, and so the gap, were made self-consistent with spin–orbit coupling, with no atom moved.", "The crystal has an inversion, which with time reversal keeps every level twofold, so no band's spins are split.", "Coordinates of k are in the reciprocal axes of the conventional cell.", "The remaining notes are on the crystal's structure and ground state.", "The gap in r²SCAN+rVV10 is typically 20 to 30% too narrow, by our tests."], "values": {"r²SCAN_gap_without_the_coupling_eV": 1.38, "r²SCAN_gap_with_the_coupling_eV": 1.38, "valence_top_at": "zone-boundary point k = (0, 1, 0)", "conduction_bottom_at": "near k = (0, 1, 0.35)", "valence_spin_splitting_meV": 0, "valence_spin_splitting_coefficient_α_eV_Å": 0, "conduction_spin_splitting_meV": 0, "conduction_spin_splitting_coefficient_α_eV_Å": 0}, "structure": {"cell": {"a": 6.823, "b": 12.969, "c": 6.295}, "sites": [["K", "8j", 0.1623, 0.3549, 0], ["Ge", "4a", 0, 0, 0.25], ["P", "8j", 0.1713, 0.1, 0]], "relaxed_in": "r²SCAN+rVV10", "starting_structure": "a calculated one, made by putting other elements into a structure from the Materials Project or the Crystallography Open Database and relaxing it with the learned potential PET-OMat"}, "ground_state": {"method": "r²SCAN+rVV10", "program": "dft", "energy_above_hull_meV_per_atom": 0, "magnetic_order": "none"}, "notes_on_the_results": {"notes": ["Without the coupling, neither edge is a threefold level that lies clear of the other bands, so no split-off energy is given."]}, "run_times": {"this_property": ["r²SCAN single point, 2 runs (10 atoms): 7 s (32 k-points) and 16 s (128 k-points) on 4 vCPUs (Intel Xeon 6975P-C).", "r²SCAN single point with band energies, 2 runs (10 atoms, 32 k-points): 5 s (bands at 11 k-points) and 14 s (bands at 61 k-points) on 4 vCPUs.", "r²SCAN+SOC single point with band energies (10 atoms, 32 k-points, with a search for the band edges over many further k-points): 17 s on 16 vCPUs (Intel Xeon).", "Together these used 7.3 vCPU-minutes."]}}